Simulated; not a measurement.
{"formula": "TlPuO3(SeO3)", "space_group": "P1", "property": "magnetic ground state among collinear orders", "method": {"name": "r²SCAN+U (U = 1 eV on Pu)", "program": "dft", "known_error": "Our tests don't give its error for the magnetic order of a compound of Np or Pu, and it can choose the wrong order, or give one to a crystal that really has none."}, "notes": ["The moments are spins alone, and a site's is that within a sphere whose radius is about 0.4 of its atom's shortest bond.", "A label such as O1 counts that element's sites, in the structure's order.", "The values with spin–orbit coupling rest on a further run, with no atom moved and the spins started along c. All the others leave it out. A small change in an actinide's spin doesn't show that the coupling matters little.", "The moments on plutonium are the spins alone, without the orbital moment, which opposes the spin and is usually as large or larger. The real moments on plutonium, and their order, may be quite different, or they may vanish.", "With spin–orbit coupling a gap in r²SCAN+U is usually too narrow, so it needn't be nearer the real one than the gap without."], "caution": "Some of these results are doubtful; see the notes after them.", "structure": {"cell": {"a": 5.223, "b": 5.947, "c": 6.344, "alpha": 121.62, "beta": 91.71, "gamma": 90.91}, "sites": [["Tl", "1a", 0, 0, 0], ["Pu", "1a", 0.5345, 0.6386, 0.3165], ["Se", "1a", 0.5441, 0.2441, 0.5611], ["O", "1a", 0.3305, 0.358, 0.0656], ["O", "1a", 0.3187, 0.6924, 0.5477], ["O", "1a", 0.3601, 1.0012, 0.3143], ["O", "1a", 0.738, 0.3576, 0.4223], ["O", "1a", 0.7371, 1.0253, 0.5921], ["O", "1a", 0.767, 0.5953, 0.1014]], "relaxed_in": "r²SCAN+U (U = 1 eV on Pu)", "starting_structure": "a calculated one from the Alexandria database"}, "values": {"magnetic_order": "antiferromagnetic", "kind_of_order_is_decided_in_this_method": true, "net_moment_μB_per_formula_unit": 0.0, "site_moments_μB": {"Pu": [1.09, -1.09], "O1": [0.17, -0.17], "O2": [0.07, -0.07], "O5": [0.05, -0.05], "O6": [0.06, -0.06]}, "with_spin_orbit": {"sizes_of_spin_moments_μB": {"Pu": 1.01, "O": {"from": 0.01, "to": 0.15}}}, "without_it_on_the_same_k_points": {"sizes_of_spin_moments_μB": {"Pu": 1.09, "O": {"from": 0.01, "to": 0.17}}}, "list_of_orders": [{"order": "the ground state's order (spins opposed in none of the Pu–Pu pairs at 5.22 Å, all at 5.95 Å and none at 6.00 Å)", "energy_meV_per_magnetic_atom": -0.7}, {"order": "spins opposed in none of the Pu–Pu pairs at 5.22 Å, all at 5.95 Å and all at 6.00 Å", "energy_meV_per_magnetic_atom": -0.6}, {"order": "spins opposed in all of the Pu–Pu pairs at 5.22 Å, none at 5.95 Å and all at 6.00 Å", "energy_meV_per_magnetic_atom": -0.5}, {"order": "spins opposed in all of the Pu–Pu pairs at 5.22 Å, none at 5.95 Å and none at 6.00 Å", "energy_meV_per_magnetic_atom": -0.4}, {"order": "parallel spins", "energy_meV_per_magnetic_atom": 0}]}, "ground_state": {"method": "r²SCAN+U", "program": "dft", "energy_above_hull_meV_per_atom": 240}, "notes_on_the_results": {"notes": ["By their coarse meshes of k-points, the list's energies can be several meV off.", "The lowest orders that were compared lie within 1 meV per magnetic atom of each other, so in this method the crystal would order only below about 10 K, if at all, unless other pairs of spins couple more strongly.", "Spins are parallel out to 5.22 Å, and opposed in all of the Pu–Pu pairs at 5.95 Å and in none at 6.00 Å. The spins form alternating (0 1 −1) layers, 5.4 Å apart.", "This is the lowest state found from 13 collinear starts. The list's distances and energies, per Pu, are from rougher runs with fewer k-points, on the structure relaxed from parallel spins. With the full k-points, and relaxed only where that promised a gain, this state lies 0.6 meV per Pu below parallel spins. Relaxing this order promised next to no gain, so its structure is the one to which the parallel start relaxed. The list leaves out further states, from −0.2 up.", "The electrons with a U may settle in several states, and this is the lowest that a search found in this cell."]}}